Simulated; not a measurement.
{"formula": "AgZnPS4", "space_group": "Pna2_1", "property": "point defect", "of": {"defect": "S vacancy", "site": ["S", "4a", 0.168, 0.9465, 0.8549]}, "method": {"name": "DD-RSH-CAM supercell at one k-point, with the atoms held where r²SCAN left them after a search in PBEsol, and corrected for its size", "program": "VASP 6.6.1, with our DFT code for the band gap and the permittivities, and pydefect 0.10.1 for the correction", "known_error": "Seven anion vacancies' levels were 0.2 eV from measured ones on average."}, "notes": ["Only the nearest neighbours are listed, so longer bonds may be left out.", "The remaining notes are on the crystal's structure and ground state.", "r²SCAN puts Cu's and Ag's filled d levels too high, so such a compound's gap is typically 0.6 to 1.1 eV too narrow, and can close."], "caution": "Some of these results are doubtful; see the notes after them.", "structure": {"cell": {"a": 12.589, "b": 7.609, "c": 6.117}, "sites": [["Ag", "4a", 0.0731, 0.2195, 0], ["Zn", "4a", 0.1589, 0.4846, 0.4966], ["P", "4a", 0.0952, 0.7314, 0.9945], ["S", "4a", 0.0624, 0.2326, 0.4133], ["S", "4a", 0.113, 0.7482, 0.3295], ["S", "4a", 0.168, 0.9465, 0.8549], ["S", "4a", 0.1696, 0.5099, 0.881]], "relaxed_in": "r²SCAN", "starting_structure": "a measured one from the Crystallography Open Database"}, "values": {"host_band_gap_eV": 3.92, "stable_charges": [2, 1, 0], "further_charges_may_be_stable": true, "transition_levels": [{"charges": "+2/+1", "above_valence_band_eV": 0.96, "below_conduction_band_eV": 2.96}, {"charges": "+1/0", "above_valence_band_eV": 1.17, "below_conduction_band_eV": 2.75}]}, "ground_state": {"method": "r²SCAN", "program": "our DFT code", "energy_above_hull_meV_per_atom": 0, "magnetic_order": "none"}, "notes_on_the_results": {"notes": ["Charges from +2 to 0 were calculated, in a supercell of 56 atoms whose images lie 9.8 Å apart. There, at one mean-value k-point, away from Γ, VASP relaxed nine defect structures with PBEsol, and then, with r²SCAN, the best at each charge that the defect held. A relaxation stops, often at its first step in the second functional, once it is predicted to gain under 4 meV more in the first or 8 meV in the second, and that gain is counted. One that runs out of steps may have up to 50 meV left. The size correction (after Kumagai and Oba) uses a static permittivity of 8.4 to 8.7 by axis. Of three sites it is on the one that is lowest at a charge of +2, by 0.23 and 0.39 eV in PBEsol. Its other charges were started only there, and on another site its levels may differ. Of the four sites that S has, only three were calculated.", "VASP then ran DD-RSH-CAM on three of the defect's structures and on the perfect cell, with the atoms held. Those are the states that were stable in r²SCAN or might become so, and the hybrid hasn't tested any other charge. The valence-band top is the perfect cell's highest level, moved by r²SCAN's step from its k-point to the true top, and the gap of 3.9 eV is DD-RSH-CAM's by our DFT code. DD-RSH-CAM's share of exact exchange falls from 100% at short range to 17% at long range, which is the inverse of the crystal's electronic permittivity, and is half way between at 0.4 Å.", "As the Fermi level rises through the gap, the defect's charge seems to go from +2 to +1, then 0. (+2/+1) lies 0.96 eV above the valence-band top and 2.96 eV below the conduction-band bottom. (+1/0) lies 1.17 eV above the valence-band top and 2.75 eV below the conduction-band bottom. No negative state was found to be stable in the gap.", "Counting from the valence-band top, the study from r²SCAN's energies, in HSE06's gap of 3.4 eV, has (+2/+1) at 0.59 eV; (+1/0) at 0.84 eV. That puts (+2/+1) 2.80 eV and (+1/0) 2.56 eV below HSE06's conduction-band bottom.", "At a charge of +2, its nearest P (at first 2.06 Å away) moves about 0.6 Å outwards, and its nearest Zn (at first 2.36 Å away) moves about 0.75 Å outwards. At a charge of +1, with one unpaired electron and 53% of the atoms' spin on one P and one S, one P atom nearby moves 1.1 Å away from the site, and then has 3 S at 2.05 Å. At a charge of 0, its nearest P (at first 2.06 Å away) moves about 0.3 Å inwards, and its nearest Zn (at first 2.36 Å away) moves about 0.65 Å outwards.", "No run was made at a negative charge, since the search stops where PBEsol shows no level of the defect's own for more electrons, so such a state isn't ruled out.", "The study in r²SCAN has these doubts, which the hybrid hasn't tested. With the Fermi level at the conduction-band bottom, Zn on S's site and a distant vacancy of Zn together cost 4.3 eV less, so there this vacancy may turn into such a pair. A separate search, for the crystal's doping limits, found this defect lower, with a formation energy at the valence-band top of 4.38 eV at a charge of −1 and 6.80 eV at −2, though perhaps on another site. So a stable charge or a level may be missing or wrong here.", "The charge +1 is stable by only 0.10 eV, which is within this method's error, so it may not be stable at all."]}, "run_times": {"this_property": ["Our DFT code, r²SCAN DFPT permittivity and Born charges with their ground state (28 atoms, 36 k-points, further k-points of its own for the field's response): 1.7 min on 16 vCPUs (AMD EPYC).", "Our DFT code, RPA@r²SCAN dielectric matrix at one q-point with its ground state (28 atoms, 2 k-points, 2,444 empty bands, 100 eV screening cutoff): 2.7 min on 16 vCPUs (AMD EPYC).", "Our DFT code, DD-RSH-CAM single point (28 atoms, 18 k-points): 2.0 min on 32 vCPUs (AMD EPYC).", "Our DFT code, DD-RSH-CAM's screened stand-in single point with band energies (28 atoms, 18 k-points, bands at 5 k-points): 3.9 min on 32 vCPUs (AMD EPYC).", "Our DFT code, r²SCAN single point (28 atoms, 18 k-points): 26 s on 4 vCPUs (AMD EPYC).", "Our DFT code, HSE06 single point with band energies (28 atoms, 18 k-points, bands at 5 k-points): 3.5 min on 32 vCPUs (AMD EPYC).", "Our DFT code, r²SCAN single point with band energies (28 atoms, 32 k-points, bands at 4 k-points): 37 s on 4 vCPUs (AMD EPYC).", "Our DFT code, r²SCAN DFPT Γ-point phonons, permittivity and Born charges with their ground state (28 atoms, 36 k-points, further k-points of its own for the field's response): 5.1 min on 16 vCPUs (AMD EPYC).", "pydefect, finite-size charge corrections, 16 runs: 2 to 4 s each on 4 vCPUs, summing to 40 s.", "Its runs, timed or not, include those on the perfect crystal, and the semilocal search for the defect's structures."]}}